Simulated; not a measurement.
{"material": "amorphous Ta₀.₉Ca₀.₁O₂.₃₅ on GaN", "family": "amorphous insulators on GaN and silicon carbide", "design": {"channel": "GaN", "host": "Ta", "guest": "Ca", "share": 0.1, "nitrogen": 0}, "what": "band alignment of amorphous Ta₀.₉Ca₀.₁O₂.₃₅ on GaN(0001)", "method": "The line-up is the mean of 10 stacks in r²SCAN, and the insulator's edges are the median of 6 vibrating cells in dielectric-dependent PBE0. All were quenched with the learned potential PET-MAD. The channel's edges are HSE06's, with spin–orbit coupling. The code is our DFT code, but for the channel's lattice and spin–orbit shift and the permittivity, which are VASP's. The interfaces are abrupt, with no interlayer. A stack has a gap if r²SCAN gives it over 0.3 eV at its one k-point. The others are averaged in, and the barriers are unsound if they are the majority. The optical permittivity is from r²SCAN in VASP.", "check_against_measurements": {"summary": "Barriers for holes were compared with 18 photoemission values from three groups, mostly of simple oxides on GaN. A change of insulator within one group's values was 0.63 eV off, against 1.03 eV for predicting no change, but among the metal oxides alone it was hardly better than predicting no change. Barriers for electrons failed the same check (1.6 eV off, no better than no change), and oxynitrides, the interface's own dipole and the other properties are unchecked.", "properties": {"barrier for holes": {"bar": "missed, with an error in a change of 0.63 eV, where 0.5 was allowed and predicting no change gives 1.03", "least_change_taken_as_resolved": "0.65 eV"}}, "failed": {"barrier for electrons": "an error in a change of 1.63 eV, against a bar of 0.50 and 1.60 for predicting no change"}}, "known_limit": "Against 12 measured cases on GaN and SiC, ten of this method's conduction edges were within about 0.8 eV, as often high as low. MgO's was about 3 eV too low, and that of an oxide of Al and Ti 1.5 eV too high. So a change in the barrier for electrons between insulators was no better than predicting none.", "caveats": ["By our own rule, a cell is partly crystallised if its cations' strongest Bragg peak is over half a perfect crystal's. Glassy ones have 0.15 to 0.4 of it, and some lie between.", "The hybrid's gaps of these glasses can miss those of real films by about 2 eV either way. Silica's is 9.9 eV against a measured 8.9 (Afanas'ev and Stesmans, 2000), and MgO's barriers on GaN are 2.3 eV for holes and 0.1 for electrons, against a measured 1.2 and 2.8 (Supardan and colleagues, 2019)."], "against_photoemission": "This very pair wasn't compared. In the check's Ta₂O₅ on GaN, the insulator's conduction edge over the channel's valence edge is 0.78 eV above one group's measured value, and the barrier for holes is 0.44 eV above one group's measured value. This design may miss by another amount.", "percent_of_stacks_with_a_gap": 100.0, "channel_gap_ev": 3.154, "values": {"electron_barrier_ev": 1.472, "hole_barrier_ev": 1.102, "insulator_gap_ev": 5.727, "density_g_cm3": 6.526, "optical_permittivity": 3.741}, "standard_errors_of_sampling": {"electron_barrier_ev": 0.075, "hole_barrier_ev": 0.094, "insulator_gap_ev": 0.097, "density_g_cm3": 0.151, "optical_permittivity": 0.078}, "partly_crystallised_but_counted_with_the_rest": {"stacks": "0 of 10", "cells_of_the_glass": "0 of 6"}, "definitions": "The barrier for holes is the channel's valence edge less the insulator's, and that for electrons is the insulator's conduction edge less the channel's. By our own rule, the glass's valence edge passes over one filled level for every 20 anions, which in oxides usually puts it 0.2 to 0.7 eV under the highest, and with nitrogen can put it further. Its conduction edge passes over up to as many empty levels that are spread over fewer than ten atoms.", "run_times": ["r²SCAN and HSE06 on the channel's crystal in our DFT code (4 atoms): 11 s on 16 vCPUs (Intel Xeon).", "melt, quench and vibrations of the glass with PET-MAD, 6 runs (97 atoms): 1,862 to 2,019 s each on 4 vCPUs (AMD EPYC).", "r²SCAN relaxation of the glass in our DFT code, 6 runs (97 atoms): 222 to 972 s each on 16 vCPUs (Intel Xeon).", "levels of the glass in our DFT code, once with HSE06 and twice with dielectric-dependent PBE0, 6 runs (97 atoms): 283 to 725 s each on 16 vCPUs (Intel Xeon).", "melt and quench of the insulator on the channel with PET-MAD, 10 runs (281 atoms): 801 to 2,322 s each on 16 vCPUs (AMD EPYC, Intel Xeon).", "r²SCAN relaxation of the stack in our DFT code, 10 runs (371 atoms): 545 to 1,282 s each on 16 vCPUs (Intel Xeon)."]}